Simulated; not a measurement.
{"formula": "Na2CaCuF6", "space_group": "P2_1/c", "property": "Bader charges", "method": {"name": "r²SCAN+U (U = 3 eV on Cu), with Bader's analysis of the density", "program": "our DFT code", "known_error": "In our tests on over 100 crystals, our DFT code's and VASP's mean charges of an element differed by 0.01 e in the median, and by about 0.3 e at most, in perchlorates, where our DFT code's match a calculation with all the electrons."}, "notes": ["A Bader charge is not an oxidation state: in a salt it's usually smaller, and in an alloy it also counts how the atoms share the space.", "Our own script averages the atoms' charges, and gives any maximum of the density on a bond between two like atoms of a non-metal or metalloid to those atoms.", "The remaining notes are on the crystal's structure and ground state.", "In our tests on five chlorides and bromides, the gap in r²SCAN with a U was up to 1.5 eV too narrow. We have tested no fluoride, whose gap may be several eV too narrow.", "r²SCAN+U can choose the wrong magnetic order, or give one to a crystal that really has none."], "caution": "The crystal's structure or ground state is in some doubt; see the notes after the results.", "values": {"mean_charges_e": {"Na": 0.91, "Ca": 1.67, "Cu": 1.44, "F": -0.82}, "mean_basin_volumes_Å3": {"Na": 8.3, "Ca": 11.5, "Cu": 9.1, "F": 15.3}}, "structure": {"cell": {"a": 5.468, "b": 5.647, "c": 9.697, "beta": 120.68}, "sites": [["Na", "4e", 0.2846, 0.0601, 0.7589], ["Ca", "2a", 0, 0, 0], ["Cu", "2d", 0.5, 0, 0.5], ["F", "4e", 0.1127, 0.0686, 0.2508], ["F", "4e", 0.2963, 0.6876, 0.0753], ["F", "4e", 0.3918, 0.2164, 0.0676]], "relaxed_in": "r²SCAN+U (U = 3 eV on Cu)", "starting_structure": "a calculated one from the Alexandria database"}, "ground_state": {"method": "r²SCAN+U", "program": "our DFT code", "energy_above_hull_meV_per_atom": 55, "magnetic_order": "ferromagnetic", "kind_of_order_is_decided_in_this_method": false}, "notes_on_the_results": {"notes": ["The remaining notes are on the crystal's structure and ground state.", "The magnetic order is undecided, since the lowest states are too close to rank with confidence."]}, "run_times": {"this_property": ["Our DFT code, r²SCAN+U single point with Bader charges (20 atoms, 168 k-points, spin-polarised): 22 s on 16 vCPUs (AMD EPYC)."]}}